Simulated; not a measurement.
{"formula": "LaIn3Se6", "space_group": "P2_1/m", "property": "orbital make-up of the electronic states", "method": {"name": "r²SCAN+rVV10, with Löwdin's projections of the states", "program": "our DFT code", "known_error": "In our tests on 61 crystals, our DFT code and VASP agreed within 0.05 eV on a centre and 1 point on a share nine times in ten, but another choice of orbitals often changes a share by 10 to 60% of itself, and typically moves a centre by 0.1 eV, or by 0.3 for an early metal's d and 0.7 for a metal's p."}, "notes": ["Our DFT code projects the states on free atoms' orbitals, made orthogonal by Löwdin's method, and our own script averages over energy, so counts and shares are approximate.", "A shell's centre is the mean energy of the middle 80% of its filled states, over all its element's atoms, and its marks are the means around their 10% and 90% points. Its count includes its share of the bonds, so a formally empty shell has one too.", "Energies are from the valence-band top, and states are counted down to −12 eV, or −17 for La 5d, In 5s, In 5p and Se 4p. A shell may have gaps between its marks, so its centre is a mean and needn't be a level. Weight in a distant band can pull a mark far out, and the centre too.", "The shares of the highest filled and the lowest empty state are means over any states that are degenerate with them. Those within 0.3 eV can differ, since a flatter band nearby can outweigh that state.", "The rest of the states lies in shells that aren't named, such as most elements' outer s, or in no orbital, as between the atoms. Most metals' empty p shells aren't projected on, so their neighbours' counts and shares take in part of that weight.", "The d shell of La is wide enough to take in part of the neighbours' states, so its weight in the filled states can be too high.", "The f shell of La is empty in the free atom, so its count is mixed in from other states, and its weight in the filled states depends much on the projection.", "These states are calculated without spin–orbit coupling, which would split In 5p and Se 4p."], "caution": "The crystal's structure or ground state is in some doubt; see the notes after the results.", "structure": {"cell": {"a": 11.528, "b": 4.077, "c": 11.838, "beta": 113.28}, "sites": [["La", "2e", 0.2107, 0.25, 0.0582], ["In", "2e", 0.3319, 0.25, 0.4503], ["In", "2e", 0.6019, 0.25, 0.1712], ["In", "2e", 0.9771, 0.25, 0.704], ["Se", "2e", 0.1024, 0.25, 0.4552], ["Se", "2e", 0.2362, 0.25, 0.7928], ["Se", "2e", 0.5569, 0.25, 0.3909], ["Se", "2e", 0.5812, 0.25, 0.926], ["Se", "2e", 0.754, 0.25, 0.7324], ["Se", "2e", 0.9656, 0.25, 0.1065]], "relaxed_in": "r²SCAN+rVV10", "starting_structure": "a calculated one from the Alexandria database"}, "values": {"filled_shells": {"La 5d": {"electrons_per_atom": 1.8, "centre_eV": null, "lower_mark_eV": null, "upper_mark_eV": -0.9}, "La 4f": {"electrons_per_atom": 0.2, "centre_eV": -1.48, "lower_mark_eV": -3.7, "upper_mark_eV": -0.5}, "In 5s": {"electrons_per_atom": 1.0, "centre_eV": -5.86, "lower_mark_eV": -11.3, "upper_mark_eV": -3.5}, "In 5p": {"electrons_per_atom": 1.6, "centre_eV": null, "lower_mark_eV": null, "upper_mark_eV": -1.7}, "Se 4p": {"electrons_per_atom": 4.5, "centre_eV": -2.28, "lower_mark_eV": -5.0, "upper_mark_eV": -0.7}}, "shares_within_0.3_eV_of_the_valence_band_top_percent": {"Se 4p": 91, "In 5p": 2, "La 5d": 2, "La 4f": 1, "In 5s": 1, "the rest": 3}, "shares_within_0.3_eV_of_the_conduction_band_bottom_percent": {"In 5s": 39, "Se 4p": 31, "La 5d": 5, "In 5p": 4, "La 4f": 1, "the rest": 19}, "shares_of_the_highest_filled_state_percent": {"Se 4p": 92, "In 5p": 2, "La 4f": 2, "La 5d": 1, "In 5s": 1, "the rest": 2}, "shares_of_the_lowest_empty_state_percent": {"In 5s": 44, "Se 4p": 24, "In 5p": 4, "La 5d": 1, "the rest": 27}}, "ground_state": {"method": "r²SCAN+rVV10", "program": "our DFT code", "energy_above_hull_meV_per_atom": 24, "magnetic_order": "none"}, "notes_on_the_results": {"notes": ["Part of La 5d lies far down, among the s bands, which pull its lower mark down to −11.5 eV, and can pull its centre too, which comes out at −3.30 eV, so neither is given as a value.", "Part of In 5p lies far down, among the s bands, which pull its lower mark down to −12.9 eV, and can pull its centre too, which comes out at −5.64 eV, so neither is given as a value.", "The remaining notes are on the crystal's structure and ground state.", "At its size, the gap in r²SCAN+rVV10 is typically 20 to 40% too narrow, by our tests, and can be under half the real one."]}, "run_times": {"this_property": ["Our DFT code, r²SCAN+rVV10 single point with density of states (20 atoms, 63 k-points, 420-point k-mesh for the density of states): 64 s on 16 vCPUs (AMD EPYC)."]}}